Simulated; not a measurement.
{"series": "Capture at the levels of Al_Ga–N_O in crystalline InGaZnO₄, with Ga and Zn ordered in rows", "what_changes": "the charge", "about": "These values are gathered from the members' own records, and the series may have further members that aren't given here. A pair of members is compared in the methods that have both. The methods disagree on it if two put it in opposite orders, each by more than any stated margin, and it's otherwise too close to tell if one is within that margin. Signs are counted likewise. A percentage is null where the mean size is within the margin. Agreement between methods doesn't show that they're right.", "quantities": [{"quantity": "the level above the valence band, in eV", "methods_and_checks": ["DFT, in supercells of 120 to 224 sites, with the screened hybrid HSE06, r²SCAN with 1/ε∞ of exact exchange (DD-r²SCAN), the middle-range hybrid HISS and plain r²SCAN. Each has its own band edges and its own curves, along the line between the two charges' minima. A small v is a vacancy. HSE06's levels passed their lab check, missing 55 measured ones, mostly in Si, Ge and GaN, by 0.13 eV on average (10% of the gap), while HISS's and r²SCAN's failed it. HSE06's differences within a host missed by 0.14 eV, nearly their own mean size, its only three in oxides were about 0.4 eV too shallow, and no gate oxide or silicon nitride was checked."], "members": [{"member": "(+3/+2)", "note": "It lies on site 1 of O's 4 kinds (2 Ga and 2 Zn at a mean 1.99 Å in the crystal). +3 is never the stable charge. Its own record has further notes. It's outside the gap in r²SCAN.", "HSE06": 0.69, "DD-r²SCAN": 1.34, "HISS": 1.27, "r²SCAN": -0.23}, {"member": "(0/-1)", "note": "It lies on site 3 of O's 4 kinds (2 Ga and 2 Zn at a mean 2.03 Å in the crystal). Its own record has further notes.", "HSE06": 2.28, "HISS": 2.95, "r²SCAN": 1.43}]}, {"quantity": "the mean of the two charges' relaxation energies, in eV", "methods_and_checks": ["DFT, in supercells of 120 to 224 sites, with the screened hybrid HSE06, r²SCAN with 1/ε∞ of exact exchange (DD-r²SCAN), the middle-range hybrid HISS and plain r²SCAN. Each has its own band edges and its own curves, along the line between the two charges' minima. A small v is a vacancy. These missed their lab check: 20 in HSE06, mostly in GaN, were too large by 0.17 eV on average (53% of their mean), as an offset and not a factor, though changes within a host were good to 28%."], "members": [{"member": "(+3/+2)", "note": "It lies on site 1 of O's 4 kinds (2 Ga and 2 Zn at a mean 1.99 Å in the crystal). +3 is never the stable charge. Its own record has further notes. r²SCAN's rests on an extended curve.", "HSE06": 1.46, "DD-r²SCAN": 1.59, "HISS": 1.68, "r²SCAN": 1.19}, {"member": "(0/-1)", "note": "It lies on site 3 of O's 4 kinds (2 Ga and 2 Zn at a mean 2.03 Å in the crystal). Its own record has further notes.", "HSE06": 1.13, "DD-r²SCAN": 1.24, "HISS": 1.32, "r²SCAN": 0.93}], "agreement": {"margin": 0.03, "all methods": {"on_each_member's_sign": {"disagree": 0}, "on_each_pair's_order": {"disagree": 0}}, "DD-r²SCAN against HSE06": {"on_each_member's_sign": {"disagree": 0}, "on_each_pair's_order": {"disagree": 0}, "mean_absolute_difference_as_percent_of_the_mean_size": 9.3, "mean_absolute_difference_in_changes_between_members_as_percent_of_their_mean_size": 6.1}, "HISS against HSE06": {"on_each_member's_sign": {"disagree": 0}, "on_each_pair's_order": {"disagree": 0}, "mean_difference": 0.205, "mean_absolute_difference_as_percent_of_the_mean_size": 15.8, "mean_absolute_difference_in_changes_between_members_as_percent_of_their_mean_size": 9.1}, "r²SCAN against HSE06": {"on_each_member's_sign": {"disagree": 0}, "on_each_pair's_order": {"disagree": 0}, "mean_difference": -0.235, "mean_absolute_difference_as_percent_of_the_mean_size": 18.1, "mean_absolute_difference_in_changes_between_members_as_percent_of_their_mean_size": 21.2}}}, {"quantity": "the classical barrier to capturing an electron, in eV, where the level is in the gap and the curves give one under 2.5", "methods_and_checks": ["DFT, in supercells of 120 to 224 sites, with the screened hybrid HSE06, r²SCAN with 1/ε∞ of exact exchange (DD-r²SCAN), the middle-range hybrid HISS and plain r²SCAN. Each has its own band edges and its own curves, along the line between the two charges' minima. A small v is a vacancy. These missed their lab check: half of 16 in HSE06 were 0.12 to 2.3 eV where the measured activation energy is under 0.09, so a high one doesn't show that the real capture is slow."], "members": [{"member": "(+3/+2)", "note": "It lies on site 1 of O's 4 kinds (2 Ga and 2 Zn at a mean 1.99 Å in the crystal). +3 is never the stable charge. Its own record has further notes."}, {"member": "(0/-1)", "note": "It lies on site 3 of O's 4 kinds (2 Ga and 2 Zn at a mean 2.03 Å in the crystal). Its own record has further notes.", "HSE06": 0.04, "DD-r²SCAN": 0.01, "HISS": 0.01}]}, {"quantity": "the classical barrier to capturing a hole, in eV, where the level is in the gap and the curves give one under 2.5", "methods_and_checks": ["DFT, in supercells of 120 to 224 sites, with the screened hybrid HSE06, r²SCAN with 1/ε∞ of exact exchange (DD-r²SCAN), the middle-range hybrid HISS and plain r²SCAN. Each has its own band edges and its own curves, along the line between the two charges' minima. A small v is a vacancy. These missed their lab check: half of 16 in HSE06 were 0.12 to 2.3 eV where the measured activation energy is under 0.09, so a high one doesn't show that the real capture is slow."], "members": [{"member": "(+3/+2)", "note": "It lies on site 1 of O's 4 kinds (2 Ga and 2 Zn at a mean 1.99 Å in the crystal). +3 is never the stable charge. Its own record has further notes.", "DD-r²SCAN": 0.01, "HISS": 0.02}, {"member": "(0/-1)", "note": "It lies on site 3 of O's 4 kinds (2 Ga and 2 Zn at a mean 2.03 Å in the crystal). Its own record has further notes."}]}]}